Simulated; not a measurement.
{"formula": "Sr3Al2O6", "space_group": "I4/mmm", "property": "orbital make-up of the electronic states", "method": {"name": "r²SCAN, with Löwdin's projections of the states", "program": "our DFT code", "known_error": "In our tests on 61 crystals, our DFT code and VASP agreed within 0.05 eV on a centre and 1 point on a share nine times in ten, but another choice of orbitals often changes a share by 10 to 60% of itself, and typically moves a centre by 0.1 eV, or by 0.3 for an early metal's d and 0.7 for a metal's p."}, "notes": ["Our DFT code projects the states on free atoms' orbitals, made orthogonal by Löwdin's method, and our own script averages over energy, so counts and shares are approximate.", "A shell's centre is the mean energy of the middle 80% of its filled states, over all its element's atoms, and its marks are the means around their 10% and 90% points. Its count includes its share of the bonds, so a formally empty shell has one too.", "What a shell has below the lowest energy that is counted, as in the 2s bands of N, O and F, is left out, so its count can be short.", "Energies are from the valence-band top, and states are counted down to −12 eV. A shell may have gaps between its marks, so its centre is a mean and needn't be a level. Weight in a distant band can pull a mark far out, and the centre too.", "The shares of the highest filled and the lowest empty state are means over any states that are degenerate with them. Those within 0.3 eV can differ, since a flatter band nearby can outweigh that state.", "The rest of the states lies in shells that aren't named, such as most elements' outer s, or in no orbital, as between the atoms. At the lowest empty state it is so large that the named shells are a poor description. Most metals' empty p shells aren't projected on, so their neighbours' counts and shares take in part of that weight.", "The empty d shell of Sr is projected on for the shares, and not for the counts.", "The d shell of Sr is wide enough to take in part of the neighbours' states, so its weight in the filled states can be too high.", "The remaining notes are on the crystal's structure and ground state.", "The gap in r²SCAN is typically 20 to 30% too narrow, by our tests."], "values": {"filled_shells": {"Al 3p": {"electrons_per_atom": 0.7, "centre_eV": -4.02, "lower_mark_eV": -5.5, "upper_mark_eV": -2.6}, "O 2p": {"electrons_per_atom": 5.3, "centre_eV": -2.59, "lower_mark_eV": -4.8, "upper_mark_eV": -1.2}}, "shares_within_0.3_eV_of_the_valence_band_top_percent": {"O 2p": 97, "Sr 4d": 2, "the rest": 1}, "shares_within_0.3_eV_of_the_conduction_band_bottom_percent": {"Sr 4d": 46, "O 2p": 16, "Al 3p": 12, "the rest": 26}, "shares_of_the_highest_filled_state_percent": {"O 2p": 99, "Sr 4d": 1, "the rest": 1}, "shares_of_the_lowest_empty_state_percent": {"Sr 4d": 25, "O 2p": 14, "Al 3p": 7, "the rest": 55}}, "structure": {"cell": {"a": 3.75, "c": 20.174}, "sites": [["Sr", "2a", 0, 0, 0], ["Sr", "4e", 0, 0, 0.1826], ["Al", "4e", 0, 0, 0.396], ["O", "4e", 0, 0, 0.307], ["O", "8g", 0, 0.5, 0.0858]], "relaxed_in": "r²SCAN", "starting_structure": "a calculated one from the Alexandria database"}, "ground_state": {"method": "r²SCAN", "program": "our DFT code", "energy_above_hull_meV_per_atom": 43, "magnetic_order": "none"}, "run_times": {"this_property": ["Our DFT code, r²SCAN single point with density of states, 2 runs (11 atoms, 7×7×7 k-mesh, 15×15×15 k-mesh for the density of states): 9 to 12 s each on 16 vCPUs (AMD EPYC).", "Of these, the runs added for the analysis of the shells (methods run: r²SCAN) used 3.2 vCPU-minutes.", "Of these, the runs added for the analysis of the band edges (methods run: r²SCAN) used 2.4 vCPU-minutes.", "A calculation may also rest on runs that weren't added for it."]}}